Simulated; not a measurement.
{"formula": "DyBO3", "space_group": "P-1", "property": "Bader charges", "method": {"name": "r²SCAN, with Bader's analysis of the density", "program": "our DFT code", "known_error": "In our tests on ten compounds of lanthanides with 4f in the core, our DFT code's charge on the lanthanide was 0.03 to 0.08 e higher than VASP's, and no other element's differed by more."}, "notes": ["A Bader charge is not an oxidation state: in a salt it's usually smaller, and in an alloy it also counts how the atoms share the space.", "Our own script averages the atoms' charges, and gives any maximum of the density on a bond between two like atoms of a non-metal or metalloid to those atoms.", "The remaining notes are on the crystal's structure and ground state.", "The measured crystal that matches it was made under high pressure, and may be only metastable at normal pressure.", "A real form can lie above another if it is made at high pressure or temperature. DFT can also misrank two forms, as r²SCAN puts rutile above anatase, and hcp Co above bcc.", "Dy is calculated as trivalent, with its 4f electrons held in the core, so their moment and levels are left out. Its PAW file is pslibrary's, regenerated with an added f projector that was set by agreement with VASP.", "The gap in r²SCAN is usually too narrow, but the 4f levels that are left out, above all Pr's and Tb's, can really lie inside a wide gap, and make the real one narrower still."], "caution": "The crystal's structure or ground state is in some doubt; see the notes after the results.", "structure": {"cell": {"a": 6.109, "b": 6.35, "c": 6.354, "alpha": 92.3, "beta": 107.82, "gamma": 108.03}, "sites": [["Dy", "2i", 0.0542, 0.3435, 0.2712], ["Dy", "2i", 0.4396, 0.2209, 0.8189], ["B", "2i", 0.0225, 0.7863, 0.2386], ["B", "2i", 0.4853, 0.2675, 0.2793], ["O", "2i", 0.0355, 0.0243, 0.774], ["O", "2i", 0.0906, 0.3688, 0.6451], ["O", "2i", 0.1528, 0.7174, 0.1246], ["O", "2i", 0.3697, 0.385, 0.1274], ["O", "2i", 0.3815, 0.8392, 0.7958], ["O", "2i", 0.4451, 0.261, 0.4762]], "relaxed_in": "r²SCAN", "starting_structure": "a measured one from the Crystallography Open Database"}, "values": {"mean_charges_e": {"Dy": 2.27, "B": 2.41, "O": -1.56}, "mean_basin_volumes_Å3": {"Dy": 13.0, "B": 1.5, "O": 13.6}}, "ground_state": {"method": "r²SCAN", "program": "our DFT code", "energy_above_hull_meV_per_atom": 23, "magnetic_order_without_4f_moments": "none"}, "notes_on_the_results": {"notes": ["The remaining notes are on the crystal's structure and ground state.", "The crystal lies 23 meV per atom above another structure of this formula, one built by analogy with a form of ErBO₃, in space group C2/c."]}, "run_times": {"this_property": ["Our DFT code, r²SCAN single point with Bader charges (20 atoms, 175 k-points): 18 s on 16 vCPUs (AMD EPYC)."]}}